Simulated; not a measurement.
{"formula": "Li2NiBr4", "space_group": "Cmmm", "property": "altermagnetism and spin splitting", "method": {"name": "r²SCAN+U (U = 2.4 eV on Ni)", "program": "dft", "known_error": "Its classing of a given order agreed with a second analysis for all 137 antiferromagnets in our tests, so it is as sure as the calculated order and structure."}, "notes": ["The remaining notes are on the crystal's structure and ground state.", "In our tests on five chlorides and bromides, the gap in r²SCAN with a U was up to 1.5 eV too narrow.", "r²SCAN+U can choose the wrong magnetic order, or give one to a crystal that really has none."], "structure": {"cell": {"a": 7.742, "b": 10.854, "c": 3.767}, "sites": [["Li", "4e", 0.25, 0.25, 0], ["Ni", "2c", 0.5, 0, 0.5], ["Br", "4g", 0.2707, 0, 0], ["Br", "4j", 0, 0.2622, 0.5]], "relaxed_in": "r²SCAN+U (U = 2.4 eV on Ni)", "starting_structure": "a calculated one, made by putting other elements into a structure from the Materials Project or the Crystallography Open Database and relaxing it with the learned potential PET-OMat"}, "values": {"is_altermagnet": false, "largest_spin_moment_within_a_sphere_μB": 1.64}, "ground_state": {"method": "r²SCAN+U", "program": "dft", "energy_above_hull_meV_per_atom": 9, "magnetic_order": "antiferromagnetic"}, "notes_on_the_results": {"notes": ["In the calculated order, spins are parallel out to 3.77 Å, and opposed in all of the Ni–Ni pairs at 6.67 Å and in none at 7.53 Å. The real crystal's pattern can be another.", "It isn't an altermagnet, since a translation takes one spin's atoms to the other's, which makes the two spins' bands the same at every k-point. None of the orders that were searched is one."]}}